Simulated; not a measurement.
{"formula": "Y2Al", "space_group": "Pnma", "property": "plasma frequency and Fermi velocity", "method": {"name": "r²SCAN", "program": "The DFT code and BoltzTraP2 26.3.1", "known_error": "In our tests on 28 metals, its plasma frequencies missed the measured ones by 13% in the median and were mostly too high, most of all in the magnets Fe and FeSn, at 1.7 and 2.6 times the measured."}, "notes": ["BoltzTraP2 interpolated the bands from 288 irreducible k-points. The sums over the Fermi surface are at 300 K, without spin–orbit coupling. The plasma frequency is Drude's, unscreened. All electrons are taken to have one mean free path λ, which isn't calculated. Correlations that make electrons heavier are left out."], "values": {"plasma_frequency_eV": 2.34, "rms_fermi_velocity_1e5_m_per_s": 2.72, "resistivity_times_mean_free_path_1e-16_ohm_m2": 25.4, "lowest_plasma_frequency_eV": 2.09, "highest_plasma_frequency_eV": 2.55, "resistivity_times_mean_free_path_along_best_axis_1e-16_ohm_m2": 22.1, "resistivity_times_mean_free_path_along_worst_axis_1e-16_ohm_m2": 31.9}, "structure": {"cell": {"a": 6.618, "b": 5.105, "c": 9.498}, "sites": [["Y", "4c", 0.0282, 0.25, 0.207], ["Y", "4c", 0.1871, 0.25, 0.5723], ["Al", "4c", 0.2106, 0.25, 0.8947]], "relaxed_in": "r²SCAN", "starting_structure": "a calculated one from the Materials Project"}, "ground_state": {"method": "r²SCAN", "program": "dft", "energy_above_hull_meV_per_atom": 0, "magnetic_order": "none"}, "notes_on_the_results": {"notes": ["The plasma frequency is 2.55 eV along c, 2.35 along a and 2.09 along b, with a root mean square of 2.34.", "The resistivity times λ is 22.1 × 10⁻¹⁶ Ω m² along c, 24.2 along a and 31.9 along b, with a harmonic mean of 25.4."]}, "run_times": {"this_property": ["r²SCAN single point with band energies, 5 runs (12 atoms, 144 k-points): from 4 s (bands at 54 k-points) to 29 s (bands at 320 k-points) on 16 vCPUs, summing to 76 s.", "BoltzTraP2, band interpolation and Boltzmann transport, 3 runs (12 atoms): from 2 s (9 bands, 288 irreducible k-points) to 3 s (8 bands, 120 irreducible k-points) on 4 vCPUs (AMD EPYC), summing to 8 s.", "Together these used 21 vCPU-minutes."]}}